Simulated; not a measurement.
{"formula": "La2Fe2Co15", "space_group": "R-3m", "property": "Bader charges", "method": {"name": "r²SCAN, with Bader's analysis of the density", "program": "our DFT code", "known_error": "In our tests on over 100 crystals, our DFT code's and VASP's mean charges of an element differed by 0.01 e in the median, and by about 0.3 e at most, in perchlorates, where our DFT code's match a calculation with all the electrons."}, "notes": ["Sites are numbered by element in the order of the structure's list, and are given only where an element's atoms differ by 0.05 e or more.", "A Bader charge is not an oxidation state: in a salt it's usually smaller, and in an alloy it also counts how the atoms share the space.", "Our own script averages the atoms' charges, and gives any maximum of the density on a bond between two like atoms of a non-metal or metalloid to those atoms.", "Electrons between the atoms, as in an electride, count as an atom's unless the density has a maximum there.", "The remaining notes are on the crystal's structure and ground state.", "r²SCAN puts the magnetic metals Cr, Fe and Co too low in energy beside many of their compounds, so one that has been made can seem unstable, most of all where that element is among its competing phases.", "r²SCAN can give a metal moments that are too large, or that the real one lacks, and can choose the wrong order."], "structure": {"cell": {"a": 8.455, "c": 12.242}, "sites": [["La", "6c", 0, 0, 0.3484], ["Fe", "6c", 0, 0, 0.0973], ["Co", "9d", 0.5, 0, 0.5], ["Co", "18f", 0.2815, 0, 0], ["Co", "18h", 0.1623, 0.8377, 0.1764]], "relaxed_in": "r²SCAN", "starting_structure": "a calculated one from the Alexandria database"}, "values": {"mean_charges_e": {"La": 1.41, "Fe": 0.28, "Co": -0.23}, "charges_of_unlike_sites_e": {"Co1": -0.26, "Co2": -0.17, "Co3": -0.26}, "mean_basin_volumes_Å3": {"La": 19.3, "Fe": 11.3, "Co": 12.8}}, "ground_state": {"method": "r²SCAN", "program": "our DFT code", "energy_above_hull_meV_per_atom": 54, "magnetic_order": "ferromagnetic"}, "run_times": {"this_property": ["Our DFT code, r²SCAN single point with Bader charges (19 atoms, 400 k-points, spin-polarised): 84 s on 16 vCPUs (AMD EPYC)."]}}